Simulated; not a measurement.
{"formula": "C32H26O2", "space_group": "P-1", "property": "effective masses", "method": {"name": "r²SCAN+rVV10 without spin–orbit coupling or phonons, as the bare bands' conductivity masses, averaged over each edge's carriers at 300 K", "program": "The DFT code and BoltzTraP2 26.3.1"}, "notes": ["A carrier's mass is the harmonic mean over directions.", "The distance to the next band is the least at one k-point, among the states within 0.1 eV of the edge.", "A density-of-states mass gives the effective density of states at 300 K, and can lie under the conductivity mass where a band isn't parabolic.", "Coordinates of k are in the reciprocal axes of the conventional cell."], "caution": "The crystal's structure or ground state is in some doubt; see the notes after the results.", "structure": {"cell": {"a": 6.8, "b": 8.611, "c": 10.306, "alpha": 99.64, "beta": 97.93, "gamma": 107.76}, "sites": [["C", "2i", 0.0044, 0.1642, 0.0514], ["C", "2i", 0.0219, 0.3336, 0.1002], ["C", "2i", 0.0777, 0.2481, 0.6036], ["C", "2i", 0.1311, 0.7031, 0.5792], ["C", "2i", 0.1205, 0.2547, 0.7417], ["C", "2i", 0.1695, 0.9443, 0.0486], ["C", "2i", 0.1758, 0.1095, 0.0991], ["C", "2i", 0.1969, 0.4439, 0.1887], ["C", "2i", 0.208, 0.2017, 0.5227], ["C", "2i", 0.2864, 0.2108, 0.7971], ["C", "2i", 0.3378, 0.8831, 0.0975], ["C", "2i", 0.3571, 0.2301, 0.1882], ["C", "2i", 0.3683, 0.3921, 0.2318], ["C", "2i", 0.3751, 0.1584, 0.5806], ["C", "2i", 0.4135, 0.8959, 0.2282], ["C", "2i", 0.4167, 0.1591, 0.7177], ["H", "2i", -0.0049, 0.614, 0.6027], ["H", "2i", 0.0195, 0.2923, 0.8036], ["H", "2i", 0.1048, 0.623, 0.9361], ["H", "2i", 0.1688, 0.8259, 0.6459], ["H", "2i", 0.2071, 0.5721, 0.2247], ["H", "2i", 0.1801, 0.1976, 0.4161], ["H", "2i", 0.2652, 0.6593, 0.5923], ["H", "2i", 0.314, 0.2151, 0.9038], ["H", "2i", 0.3398, 0.95, 0.3025], ["H", "2i", 0.3986, 0.8177, 0.0215], ["H", "2i", 0.4904, 0.1917, 0.2186], ["H", "2i", 0.4775, 0.1236, 0.518], ["H", "2i", 0.5094, 0.4824, 0.2979], ["O", "2i", 0.0935, 0.7123, 0.4418]], "relaxed_in": "r²SCAN+rVV10", "starting_structure": "a measured one from the Crystallography Open Database"}, "values": {"electron_mass_mₑ": 5.7, "electron_masses_by_direction_mₑ": {"at 12° from a": 2.5, "at 4° from c": 10, "at 3° from the normal to the ac plane": 42}, "electron_density_of_states_mass_mₑ": 6.5, "effective_density_of_conduction_states_at_300_K_per_cm3": 4.2e+20, "conduction_bottom_at": "zone-boundary point k = (−0.5, 0.5, 0.5)", "distance_to_the_next_conduction_band_eV": 0.88, "hole_mass_mₑ": 5.8, "hole_masses_by_direction_mₑ": {"at 18° from [1−11]": 2.7, "at 17° from [111]": 8.4, "at 7° from [10−1]": 30}, "hole_density_of_states_mass_mₑ": 4.9, "effective_density_of_valence_states_at_300_K_per_cm3": 2.7e+20, "valence_top_at": "zone-boundary point k = (−0.5, 0.5, 0.5)", "distance_to_the_next_valence_band_eV": 0.54}, "ground_state": {"method": "r²SCAN+rVV10", "program": "dft", "energy_above_hull_meV_per_atom": 188, "magnetic_order": "none"}, "notes_on_the_results": {"notes": ["The remaining notes are on the crystal's structure and ground state.", "Its volume ends 7% smaller than in the measured structure from which it began. The calculation leaves out thermal and zero-point expansion.", "In our tests on crystals of molecules, so narrow a gap in r²SCAN+rVV10 was typically 25 to 40% narrower than HSE06's, which may itself be too narrow."], "on_the_method": {"known_error": "We have no test on crystals of molecules or on bands as narrow as its electrons' and holes', whose masses depend strongly on the functional, and whose real carriers often hop as small polarons."}}, "run_times": {"this_property": ["r²SCAN+rVV10 single point with band energies, 5 runs (60 atoms, 24 k-points): from 12 s (bands at 50 k-points) to 36 s (bands at 320 k-points) on 16 vCPUs (AMD EPYC), summing to 2.1 min.", "BoltzTraP2, band interpolation and Boltzmann transport (60 atoms, 2 bands, 375 irreducible k-points): 5 s on 4 vCPUs (AMD EPYC).", "Together these used 35 vCPU-minutes."]}}